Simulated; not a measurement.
{"formula": "Nb2C", "space_group": "Pnma", "property": "relaxed structure and ground state", "method": {"name": "SCAN", "program": "VASP 6.6.1", "in_general": "The crystal is relaxed with density functional theory in VASP, a plane-wave PAW code, using SCAN, a meta-GGA functional, with spin. DFT starts from a learned potential's guess (PET-MAD or PET-OMat) where that lies near the starting structure, and from the starting structure too where the guess goes far. A few collinear magnetic orders are tried wherever a moment survives, and the relaxation keeps the starting symmetry unless such an order lowers it. All this is at 0 K, for perfectly ordered crystals, without zero-point energy, spin–orbit coupling, a Hubbard U or long-range dispersion forces. VASP gives the energies, forces and stresses, and our own optimiser moves the atoms and the cell, with the stress corrected for the finite cutoff.", "caveats": ["This is the form with its C ordered in Pnma. Other orderings have been reported."]}, "structure": {"cell": {"a": 10.963, "b": 3.088, "c": 4.964}, "sites": [["Nb", "4c", 0.0464, 0.25, 0.2451], ["Nb", "4c", 0.2028, 0.25, 0.7326], ["C", "4c", 0.3753, 0.25, 0.4889]], "relaxed_in": "SCAN", "starting_structure": "a calculated one from the Materials Project", "before_relaxation": {"space_group": "Pnma", "cell": {"a": 11.036, "b": 3.106, "c": 4.992}, "sites": [["Nb", "4c", 0.0463, 0.25, 0.2464], ["Nb", "4c", 0.203, 0.25, 0.7335], ["C", "4c", 0.3755, 0.25, 0.4896]]}}, "values": {"volume_Å3_per_atom": 14.01, "density_g_per_cm3": 7.82, "formation_energy_eV_per_atom": -0.569, "band_gap_eV": 0.0, "magnetic_order": "none"}, "notes_on_the_results": {"notes": ["Relaxed Nb₂C: space group Pnma, 12 atoms in the primitive cell, 14.01 Å³ per atom, 7.82 g/cm³", "Neighbours: Nb1 has 3 C (2 at 2.18 and 1 at 2.21 Å) and 12 Nb at 2.97 to 3.15 Å. Nb2 has 3 C (2 at 2.18 and 1 at 2.24 Å) and 12 Nb at 2.97 to 3.15 Å. C has 6 Nb (4 at 2.18, 1 at 2.21 and 1 at 2.24 Å) [CNb₆ octahedron].", "Formation energy: −0.569 eV per atom, from bcc Nb (space group Im-3m) and graphite (space group P6_3/mmc).", "Magnetism: no moments. No lower state came from starting with parallel spins.", "Band gap (SCAN): none, so it is a metal. Its electrons could fill whole bands, but these overlap the next by at least 0.72 eV. The density of states at the Fermi level, averaged over about 0.1 eV, is 0.20 per eV per atom."]}, "run_times": {"this_calculation": ["VASP, SCAN single point, 3 runs (12 atoms, light settings): from 5.7 min (140 k-points) to 17 min (140 k-points, spin-polarised) on 4 vCPUs (AMD EPYC), summing to 32 min.", "VASP, SCAN single point (12 atoms, 288 k-points): 5.6 min on 16 vCPUs (AMD EPYC).", "The learned potential PET-OMat, finite-difference Hessian to precondition DFT's relaxation, 2 runs (12 atoms): 9 to 12 s each on 4 vCPUs (Intel Xeon).", "VASP, SCAN relaxation, 2 runs (12 atoms): 7.1 min (112 k-points, 5 steps) and 8.2 min (288 k-points, 3 steps) on 16 vCPUs.", "VASP, SCAN single point with band energies (12 atoms, 264 k-points, bands at 649 k-points): 31 min on 16 vCPUs (AMD EPYC).", "Together these used 16 vCPU-hours."]}}